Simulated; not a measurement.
{"formula": "LiFe(PO4)(OH)", "space_group": "P-1", "property": "dielectric response", "method": {"name": "r²SCAN+U (U = 2.5 eV on Fe) finite displacements for the vibrations and the Born charges, by forces and Berry phases, and HSE06 perturbation theory for the electronic permittivity, at 0 K, in its magnetic order", "program": "dft", "known_error": "In our tests of this method on magnetic insulators in which HSE06 gave a value, most of them with a U, the electronic permittivity was typically 5% from the measured one (12 crystals, whose mean errors reached 10%), and the static one typically 7% (15, many measured at room temperature, whose mean errors reached 21%), but no tested crystal was molecular or hydrogen-bonded."}, "notes": ["Perturbation theory here doesn't take r²SCAN with spin, so the electronic permittivity is HSE06's, on the same structure.", "Harmonic stretches of bonds to H lie several per cent above the real ones.", "Any group that turns in the real crystal, and would add to the static permittivity, is held here in one orientation.", "The indices and the reflectance, at normal incidence, hold well below the gap and above the vibrations, and the polarisability is by Clausius and Mossotti's relation. A single permittivity is a mean over directions, and the single index and the reflectance follow from the mean electronic permittivity. The principal indices are listed lowest first, and the birefringence is their spread.", "Tensors have x along a and y in the plane of a and b, and a Born tensor is that of the atom at its site's listed position, with a row for each direction of the field. An element's sites are numbered in the structure's order.", "The listed frequencies are harmonic, at Γ and transverse, with each degenerate set given once. Stability away from Γ wasn't calculated.", "The remaining notes are on the crystal's structure and ground state.", "In our tests on oxides, the gap in r²SCAN with a U missed measured ones by 0.5 eV on average, and was about as often too wide as too narrow.", "r²SCAN+U can choose the wrong magnetic order, or give one to a crystal that really has none."], "values": {"static_permittivity": 9.58, "electronic_permittivity": 3.27, "ionic_permittivity": 6.31, "refractive_index": 1.81, "principal_refractive_indices": [1.778, 1.8, 1.845], "birefringence": 0.067, "reflectance_below_the_gap": 0.083, "electronic_polarisability_Å3_per_formula_unit": 9.01, "static_permittivity_tensor": [[9.08, 0.02, 0.04], [0.02, 9.62, -0.1], [0.04, -0.1, 10.0]], "electronic_permittivity_tensor": [[3.28, 0.1, 0.07], [0.1, 3.26, 0.03], [0.07, 0.03, 3.27]], "born_charges_e": [{"site": "Li", "mean": 1.11, "tensor": [[1.16, -0.03, 0.01], [-0.03, 1.18, -0.02], [0.04, -0.02, 0.98]]}, {"site": "Fe1", "mean": 3.72, "tensor": [[4.06, 0.26, -0.17], [0.26, 3.26, -0.08], [0.57, 0.42, 3.85]]}, {"site": "Fe2", "mean": 3.89, "tensor": [[3.36, -0.25, -0.08], [0.36, 4.32, 0.08], [0.08, -0.19, 3.99]]}, {"site": "H", "mean": 0.56, "tensor": [[0.96, 0.26, 0.15], [0.13, 0.38, 0.06], [0.1, 0.06, 0.34]]}, {"site": "P", "mean": 4.01, "tensor": [[3.96, 0.22, 0.7], [-0.28, 4.19, 0.33], [-0.28, 0.05, 3.89]]}, {"site": "O1", "mean": -1.88, "tensor": [[-2.44, 0.19, 0.68], [0.21, -1.59, -0.15], [0.73, -0.17, -1.63]]}, {"site": "O2", "mean": -1.68, "tensor": [[-1.63, -0.14, 0.32], [-0.14, -1.22, 0.37], [0.35, 0.41, -2.21]]}, {"site": "O3", "mean": -1.93, "tensor": [[-1.66, 0.33, -0.41], [0.31, -2.34, 0.8], [-0.31, 0.88, -1.8]]}, {"site": "O4", "mean": -1.98, "tensor": [[-1.41, -0.13, -0.28], [0.04, -2.79, -1.0], [-0.1, -0.93, -1.74]]}, {"site": "O5", "mean": -2.01, "tensor": [[-2.65, -0.71, -1.03], [-0.54, -1.63, -0.39], [-0.85, -0.39, -1.76]]}], "infrared_active_frequencies_cm-1": [141, 154, 193, 204, 226, 247, 267, 273, 296, 322, 336, 359, 402, 435, 471, 479, 485, 557, 582, 609, 801, 962, 1006, 1015, 1035, 1070, 3471], "permittivity_that_each_adds": [0.05, 0.12, 0.07, 0.79, 0.21, 0.71, 0.8, 0.27, 0.03, 0.15, 0.4, 0.88, 0.21, 0.29, 0.07, 0.13, 0.18, 0.06, 0.06, 0.01, 0.08, 0.16, 0.22, 0.13, 0.21, 0.01, 0.02], "other_optical_frequencies_cm-1": [130, 167, 186, 243, 250, 267, 284, 299, 365, 397, 403, 450, 454, 500, 569, 593, 615, 804, 974, 1010, 1022, 1075, 1118, 3469], "highest_polar_longitudinal_frequency_cm-1": 3498}, "measured": ["Measured: highest zone-centre phonon 3270 cm⁻¹ (powder, FTIR absorption in a KBr pellet).", "Measured: refractive index 1.807 (tavorite, at 589 nm, mean index, natural mineral, minor Mn)."], "structure": {"cell": {"a": 5.111, "b": 5.358, "c": 7.305, "alpha": 106.32, "beta": 109.22, "gamma": 97.92}, "sites": [["Li", "2i", 0.2532, 0.6068, 0.1747], ["Fe", "1a", 0, 0, 0], ["Fe", "1b", 0, 0, 0.5], ["H", "2i", 0.3574, 0.0675, 0.3451], ["P", "2i", 0.3239, 0.6357, 0.77], ["O", "2i", 0.1131, 0.6543, 0.8815], ["O", "2i", 0.1611, 0.9537, 0.2775], ["O", "2i", 0.2665, 0.7856, 0.6164], ["O", "2i", 0.314, 0.34, 0.665], ["O", "2i", 0.3674, 0.2448, 0.0667]], "relaxed_in": "r²SCAN+U (U = 2.5 eV on Fe)", "starting_structure": "a measured one from the Crystallography Open Database"}, "ground_state": {"method": "r²SCAN+U", "program": "dft", "energy_above_hull_meV_per_atom": 0, "magnetic_order": "antiferromagnetic"}, "notes_on_the_results": {"notes": ["Of the 6.31 that the ions add to the mean permittivity, 0.88 comes from the vibration at 359 cm⁻¹ (kinetic energy 50% Li, 34% O and 13% Fe), 0.80 from that at 267 cm⁻¹ (36% Fe, 35% O and 25% Li) and 0.79 from that at 204 cm⁻¹ (51% Fe, 36% O and 11% P). The lowest vibration that adds 0.1 or more is at 154 cm⁻¹ (63% O and 30% Fe), and adds 0.12. The polar vibrations' mean frequency, weighted by what each adds and taken over inverse squares, is 291 cm⁻¹.", "The lowest optical vibration's kinetic energy is 90% O, and the highest one's 94% H.", "The structure's symmetry forbids piezoelectricity.", "For comparison, the crystal was relaxed again and calculated wholly in PBEsol, with a U of 3.5 eV on Fe. Its volume there is 0.1% smaller. Its gap on the k-mesh is then 2.24 eV. That gives a mean electronic permittivity of 3.99 and a static one of 11.3, with the lowest vibration at 121 cm⁻¹. That relaxation, and any run in PBEsol with phonons or Berry phases, count in this record's times, but not in its values."]}, "run_times": {"this_property": ["r²SCAN+U finite-difference Γ-point phonons with their ground state (36 atoms, 48 k-points, spin-polarised): 42 min on 16 vCPUs (Intel Xeon).", "r²SCAN+U single point with Berry-phase polarisation, 55 runs (36 atoms, 80 k-points, spin-polarised): 28 to 92 s each on 16 vCPUs (Intel Xeon), summing to 58 min.", "HSE06 single point (36 atoms, 18 k-points, spin-polarised): 55 s on 16 vCPUs (Intel Xeon).", "HSE06 DFPT permittivity and Born charges with their ground state (36 atoms, 18 k-points, further k-points of its own for the field's response, spin-polarised): 8.0 min on 32 vCPUs (Intel Xeon).", "PBEsol+U single point, 2 runs (36 atoms, spin-polarised): 9 s (36 k-points) and 22 s (120 k-points) on 16 vCPUs.", "PBEsol+U relaxation (36 atoms, 36 k-points, spin-polarised, 7 steps): 25 s on 16 vCPUs (AMD EPYC).", "PBEsol+U single point with band energies, 2 runs (36 atoms, 120 k-points, spin-polarised): 34 s (bands at 52 k-points) and 55 s (bands at 131 k-points) on 16 vCPUs (AMD EPYC).", "PBEsol+U DFPT Γ-point phonons, permittivity and Born charges with their ground state (36 atoms, 48 k-points, further k-points of its own for the field's response, spin-polarised): 3.8 min on 16 vCPUs (Intel Xeon).", "Together these used 33 vCPU-hours."]}}